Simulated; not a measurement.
{"formula": "CuTh2(PO4)3", "space_group": "C2/c", "property": "band gap under pressure", "method": {"name": "r²SCAN, from cells of slightly less and more volume with the shape and atoms relaxed, at 0 K", "program": "dft", "known_error": "In our tests of r²SCAN on nine mostly stiff crystals without moments, the gap's dE/d ln V was on average 1.0 eV from the measured one and its dE/dP 7 meV per GPa, though a soft crystal's error per GPa can be many times that."}, "notes": ["The slopes leave out spin–orbit coupling, which can change them.", "The remaining notes are on the crystal's structure and ground state.", "r²SCAN puts Cu's and Ag's filled d levels too high, so such a compound's gap is typically 0.8 to 1.5 eV too narrow, and can close."], "caution": "Some of these results are doubtful; see the notes after them.", "structure": {"cell": {"a": 22.249, "b": 6.758, "c": 7.059, "beta": 109.77}, "sites": [["Cu", "4a", 0, 0, 0], ["Th", "8f", 0.1398, 0.3535, 0.1239], ["P", "4e", 0, 0.3571, 0.25], ["P", "8f", 0.1813, 0.182, 0.6685], ["O", "8f", 0.0351, 0.2219, 0.1424], ["O", "8f", 0.0523, 0.4837, 0.3923], ["O", "8f", 0.1451, 0.0128, 0.1123], ["O", "8f", 0.1522, 0.3144, 0.7971], ["O", "8f", 0.1718, 0.3123, 0.4807], ["O", "8f", 0.2484, 0.3544, 0.2168]], "relaxed_in": "r²SCAN", "starting_structure": "a measured one from the Crystallography Open Database"}, "values": {"gap_slope_with_pressure_meV_per_GPa": null, "gap_slope_with_log_volume_eV": null, "least_direct_gap_slope_with_log_volume_eV": null, "hydrostatic_bulk_modulus_GPa": 111}, "ground_state": {"method": "r²SCAN", "program": "dft", "energy_above_hull_meV_per_atom": 0, "band_gap_eV": 3.36, "band_gap_with_spin_orbit_eV": 3.37, "magnetic_order": "none"}, "notes_on_the_results": {"notes": ["With 2% less and more volume (steps of 0.02 in ln V), and the shape and atoms relaxed, the pressure changes by +2.23 and −2.22 GPa, which is a bulk modulus of 111 GPa. Each 1% of volume changes a by 0.45%, b by 0.15% and c by 0.42%, and the angles too.", "The r²SCAN gap changes by +59 meV when squeezed and by −78 meV when stretched. Those make no single slope. The squeezed side alone gives a dE/d ln V of −2.95 eV and the stretched side −3.88, and neither counts as a result.", "The least direct gap changes by +60 meV when squeezed and by −78 meV when stretched. Those make no single slope. The squeezed side alone gives a dE/d ln V of −3.02 eV and the stretched side −3.90, and neither counts as a result."]}, "run_times": {"this_property": ["r²SCAN relaxation in a fixed cell, 9 runs (36 atoms, 96 k-points): from 23 s (3 steps) to 1.9 min (6 steps) on 16 vCPUs, summing to 12 min.", "r²SCAN single point with band energies, 3 runs (36 atoms, 20 k-points, bands at 32 k-points): 10 to 29 s each on 16 vCPUs, summing to 68 s.", "Together these used 3.6 vCPU-hours."]}}